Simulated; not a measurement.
{"formula": "Rb4PbNp3O12", "space_group": "Im-3m", "property": "refractive index and optical absorption", "method": {"name": "r²SCAN by independent particles, moved to HSE06's gap, without excitons, local fields, phonons or spin–orbit coupling", "program": "dft", "known_error": "We have no test on magnets, and in our tests on 54 other crystals with direct gaps over 1.2 eV, it missed the refractive index measured below the gap by 3% on average."}, "notes": ["In a magnet one shift for all transitions is crude, and those within an ion's own shell, which colour many such crystals, are missing. With Pb and Np, spin–orbit coupling could lower the edge by anything from almost nothing to about 1.2 eV, and no value from this spectrum is corrected for that. If p, d or f levels of Pb and Np form a band edge, spin–orbit coupling mixes them, which can brighten a weak or forbidden transition, though not one that parity forbids. r²SCAN misplaces the f levels of Np, so the transitions from or to them are unreliable.", "Spin–orbit coupling, which is left out, splits a partly filled f shell, and may change the gap and this spectrum markedly.", "The onsets share the error of HSE06's gap. We have no test on such magnets, and in our tests on four magnetic dioxides of actinides HSE06 missed the measured gap by 0.3 eV on average.", "The remaining notes are on the crystal's structure and ground state.", "A partly filled 5f shell has several states in r²SCAN, and a calculation can end in one that is up to 0.1 eV per atom above the lowest, with another gap and another ranking of the magnetic orders.", "The ground state's moments on neptunium are the spins alone, without the orbital moments that spin–orbit coupling brings. The real moments on neptunium, and their order, may be quite different, or they may vanish.", "r²SCAN puts the filled 5f levels of neptunium too high and the empty ones too low, so the real gap may be much wider than r²SCAN's, as it was by 1.5 to 2 eV in our tests of three dioxides.", "With spin–orbit coupling a gap in r²SCAN is usually too narrow, so it needn't be nearer the real one than the gap without.", "r²SCAN can choose the wrong magnetic order, or give one to a crystal that really has none."], "caution": "The crystal's structure or ground state is in some doubt; see the notes after the results.", "structure": {"cell": {"a": 8.725}, "sites": [["Rb", "8c", 0.25, 0.25, 0.25], ["Pb", "2a", 0, 0, 0], ["Np", "6b", 0, 0.5, 0.5], ["O", "12d", 0.25, 0, 0.5], ["O", "12e", 0.2813, 0, 0]], "relaxed_in": "r²SCAN", "starting_structure": "a calculated one from the Alexandria database"}, "values": {"refractive_index_at_long_wavelengths": 2.13, "electronic_permittivity": 4.55, "refractive_index_at_589_nm": 2.22, "abbe_number": 17, "onset_of_direct_absorption_at_1_per_μm_eV": 3.84, "onset_above_band_gap_eV": 0.74, "onset_of_direct_absorption_at_10_per_μm_eV": 4.01, "direct_absorption_at_589_nm_per_μm": 0, "efficiency_of_an_ideal_solar_cell_0.5_μm_thick_by_direct_absorption_percent": 0.4}, "ground_state": {"method": "r²SCAN", "program": "dft", "energy_above_hull_meV_per_atom": 0, "magnetic_order": "antiferromagnetic"}, "notes_on_the_results": {"notes": ["Every transition is moved up by 1.57 eV, which makes the least direct gap 3.29 eV, as in HSE06. The band gap in HSE06 is 3.09 eV, and without phonons nothing is absorbed between the two. The calculated cell, of 40 atoms, is nearly 8 copies of a smaller one, whose bands it folds together, so the least direct gap here may be an indirect gap of that smaller cell.", "The transition across r²SCAN's least direct gap is forbidden or nearly so: its Kane energy 2|p|²/m is under 0.01 eV. The first transition at that point whose mean Kane energy is 1 eV or more lies 0.76 eV higher.", "Direct absorption that is under 1 per μm, but can still matter in a thick piece, begins at the least direct gap of 3.29 eV.", "Up to 10 eV, the mean ε₂, smoothed by 0.1 eV, has peaks of 4.7 at 4.3 eV, 3.6 at 4.9 eV, 6.0 at 5.6 eV and 4.9 at 7.7 eV.", "Sunlight (AM1.5G) offers 1.4 mA/cm² above the band gap of 3.09 eV, of which a film 500 nm thick on a mirror, with no reflection at its front, absorbs 0.1 by direct transitions. With only the radiative loss of a perfect absorber with that gap, a film's efficiency would be 0.4%.", "The remaining notes are on the crystal's structure and ground state.", "The ground state's band edges weren't searched for again with spin–orbit coupling, so its gap with that may be too wide."]}, "run_times": {"this_property": ["HSE06 single point with band energies, 2 runs (40 atoms, 3×3×3 k-mesh, bands at 3 k-points, spin-polarised): 6.8 to 11 min each on 32 vCPUs (Intel Xeon).", "PBEsol+U single point, 2 runs (40 atoms, 4 k-points, spin-polarised): 17 to 24 s each on 4 vCPUs (AMD EPYC).", "PBEsol+U search for the lowest filling of the orbitals (40 atoms, 4 k-points, spin-polarised, light settings): 22 s on 4 vCPUs (AMD EPYC).", "r²SCAN single point with independent-particle optics, 2 runs (40 atoms, 54 k-points, spin-polarised): 38 s (1 k-point for the optics, 132 empty bands) and 16 min (206 empty bands, k·p interpolation between the k-points) on 16 vCPUs (AMD EPYC).", "Together these used 14 vCPU-hours."]}}